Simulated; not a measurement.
{"formula": "C2H8B2F6LiNO", "space_group": "Cmcm", "property": "spin–orbit splittings at the band edges", "method": {"name": "r²SCAN with spin–orbit coupling", "program": "dft", "known_error": "In our tests on 11 semiconductors with no atom heavier than tellurium, r²SCAN's split-off energies were typically 5% under the measured ones (in Carrier and Wei, arXiv:cond-mat/0403409), while its gaps are usually too narrow, and its spin splittings have had only one test against measurement (Sakano et al., arXiv:1205.3005)."}, "notes": ["The bands, and so the gap, were made self-consistent with spin–orbit coupling, with no atom moved.", "The crystal has an inversion, which with time reversal keeps every level twofold, so no band's spins are split.", "The remaining notes are on the crystal's structure and ground state.", "The gap in r²SCAN+rVV10 is typically 20 to 30% too narrow, by our tests."], "structure": {"cell": {"a": 8.963, "b": 11.374, "c": 7.402}, "sites": [["Li", "4a", 0, 0, 0], ["B", "8g", 0.1478, 0.1831, 0.25], ["C", "8f", 0, 0.3382, 0.087], ["O", "4c", 0, 0.9167, 0.25], ["N", "4c", 0, 0.2607, 0.25], ["H", "8f", 0, 0.2845, 0.5342], ["H", "8g", 0.0859, 0.8648, 0.25], ["H", "16h", 0.0998, 0.3928, 0.0886], ["F", "8g", 0.2286, 0.7571, 0.25], ["F", "16h", 0.1508, 0.1126, 0.0953]], "relaxed_in": "r²SCAN+rVV10", "starting_structure": "a measured one from the Crystallography Open Database"}, "values": {"r²SCAN_gap_without_the_coupling_eV": 7.92, "r²SCAN_gap_with_the_coupling_eV": 7.92, "valence_top_at": "Γ", "conduction_bottom_at": "Γ", "valence_spin_splitting_meV": 0, "valence_spin_splitting_coefficient_α_eV_Å": 0, "conduction_spin_splitting_meV": 0, "conduction_spin_splitting_coefficient_α_eV_Å": 0}, "ground_state": {"method": "r²SCAN+rVV10", "program": "dft", "energy_above_hull_meV_per_atom": 86, "magnetic_order": "none"}, "notes_on_the_results": {"notes": ["Without the coupling, neither edge is a threefold level that lies clear of the other bands, so no split-off energy is given."]}, "run_times": {"this_property": ["r²SCAN single point (42 atoms, 36 k-points): 16 s on 4 vCPUs (AMD EPYC).", "r²SCAN single point (42 atoms, 5×5×5 k-mesh): 11 s on 16 vCPUs (AMD EPYC).", "r²SCAN single point with band energies (42 atoms, 36 k-points, bands at 56 k-points): 15 s on 16 vCPUs (Intel Xeon).", "r²SCAN single point with band energies (42 atoms, 36 k-points, bands at 4 k-points): 13 s on 4 vCPUs (AMD EPYC).", "r²SCAN+SOC single point with band energies (42 atoms, 36 k-points, with a search for the band edges over many further k-points): 33 s on 16 vCPUs (Intel Xeon).", "Together these used 18 vCPU-minutes."]}}